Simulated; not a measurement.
{"formula": "Fe3Ge", "space_group": "Pm-3m", "property": "surface energy and work function", "of": {"face": "(1 1 0)", "termination": "half a plane of Fe, with FeGe at 1.29 Å beneath it as cut"}, "method": {"name": "r²SCAN on a slab", "program": "dft", "known_error": "In our r²SCAN tests on four faces of Fe and Ni, work functions were 0.25 to 1.0 eV too low, and Fe's mean surface energy matched measurement; other magnets' are untested."}, "notes": ["The slab was started in the crystal's magnetic order, and no other was tried at the face.", "The surface stress is rough: in our test on one face of a metal, it went from 0.8 to 1.9 N/m with the mesh and the thickness.", "The moments are sizes, for each element's outermost atoms, however deep those lie. Each is within a sphere whose radius is about 0.4 of its atom's shortest bond, so a change in that bond at the face changes the value by that alone.", "The cut leaves half of one plane on each side, and a face that ends in a whole plane can have very different values.", "The cut breaks 31.6 Fe–Fe (2.59 Å) and 31.6 Fe–Ge (2.59 Å) bonds per nm², for the two new faces together.", "The slab is bare and stoichiometric. A learned potential (PET-OMat) chose its cut and starting positions, from which r²SCAN relaxed it. A reconstruction may have been missed, and no other thickness was tried.", "The remaining notes are on the crystal's structure and ground state.", "r²SCAN can give a metal moments that are too large, or that the real one lacks, and can choose the wrong order."], "caution": "The crystal's structure or ground state is in some doubt; see the notes after the results.", "structure": {"cell": {"a": 3.663}, "sites": [["Fe", "3c", 0, 0.5, 0.5], ["Ge", "1a", 0, 0, 0]], "relaxed_in": "r²SCAN", "starting_structure": "a calculated one from the Materials Project", "slab": {"atoms": 32, "thickness_A": 10.4, "surface_cell": {"a": 5.18, "b": 7.33, "gamma": 90.0}}}, "values": {"surface_energy_J_per_m2": 2.06, "work_function_eV": 4.03, "tensile_surface_stress_averaged_over_directions_N_per_m": 2.1, "outer_atoms_move_out_from_slab_middle_A": {"Fe": -0.23}, "moment_within_spheres_of_topmost_atoms_μB": {"Fe": 2.95}, "their_moment_within_spheres_in_the_crystal_μB": {"Fe": 2.73}}, "ground_state": {"method": "r²SCAN", "program": "dft", "energy_above_hull_meV_per_atom": 0, "magnetic_order": "ferromagnetic"}, "notes_on_the_results": {"notes": ["Another cut of this face gives 2.08 J/m², as the mean of its two sides.", "The remaining notes are on the crystal's structure and ground state.", "Only estimates put some other structures of this formula higher, so one may still be lower. They rest partly on a stored DFT result in the DFT code's r²SCAN, and partly on a structure that a learned potential relaxed, and DFT didn't."]}, "run_times": {"this_property": ["The learned potential PET-OMat, first guess at the structure, which DFT may not use (4 atoms): 9 s on 4 vCPUs (Intel Xeon).", "The learned potential PET-OMat, screening and relaxations of candidate slabs, 3 runs (at most 96 atoms): from 24 s (1 face) to 58 s (8 faces) on 16 vCPUs, summing to 1.8 min.", "r²SCAN relaxation in a fixed cell, 4 runs (spin-polarised, cell with vacuum): from 1.8 min (20 atoms, 49 k-points, 4 steps) to 18 min (32 atoms, 35 k-points, 8 steps) on 16 vCPUs (AMD EPYC), summing to 31 min.", "r²SCAN single point, 5 runs (spin-polarised): from 71 s (12 atoms, 225 k-points, cell with vacuum) to 3.4 min (8 atoms, 2,288 k-points) on 16 vCPUs, summing to 11 min.", "r²SCAN single point, 3 runs (4 atoms, spin-polarised): from 60 s (4,050 k-points) to 3.0 min (3,751 k-points) on 4 vCPUs, summing to 6.5 min.", "Together these used 12 vCPU-hours.", "These runs were for 4 cuts of its faces together."]}}